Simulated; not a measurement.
{"formula": "CrFeIr6", "space_group": "P4/mmm", "property": "electric field gradients and quadrupole couplings", "method": {"name": "r²SCAN", "program": "dft", "known_error": "These runs use the DFT code's usual PAW data, as the ground state did."}, "notes": ["The gradients are for atoms at rest. Vzz is the tensor's principal value of largest size. A coupling is the size of eQVzz/h, for the isotope's tabulated quadrupole moment Q (Stone, IAEA, INDC(NDS)-0833, 2021). A site's number counts its element's sites in the structure's order.", "Spin–orbit coupling is left out, which can move the gradients at and beside Ir. In our tests it moved some heavy elements' by next to nothing, and Bi's in Bi₂Se₃ by over half.", "The gradients are those of the magnetic state, whose order, uneven filling of the orbitals or slight distortion can give a site a gradient or an asymmetry that the structure's symmetry forbids. Where it makes a site's atoms differ, the largest is given. An NQR line leaves out the hyperfine field of that order, which would split it.", "The remaining notes are on the crystal's structure and ground state.", "r²SCAN puts the magnetic metals Cr, Fe and Co too low in energy beside many of their compounds, so one that has been made can seem unstable, most of all where that element is among its competing phases.", "r²SCAN can give a metal moments that are too large, or that the real one lacks, and can choose the wrong order."], "caution": "Some of these results are doubtful; see the notes after them.", "values": {"sites": {"Cr": {"Vzz_1e21_V_per_m2": -0.33, "asymmetry": 0.0, "isotope": "53Cr", "quadrupole_coupling_size_MHz": 1.2, "highest_NQR_line_MHz": 0.6}, "Fe": {"Vzz_1e21_V_per_m2": -0.89, "asymmetry": 0.0}, "Ir1": {"Vzz_1e21_V_per_m2": -7.0, "asymmetry": 0.0, "Vzz_axis": "along c", "isotope": "191Ir", "quadrupole_coupling_size_MHz": 138, "highest_NQR_line_MHz": 69.1}, "Ir2": {"Vzz_1e21_V_per_m2": -5.38, "asymmetry": 0.0, "Vzz_axis": "along c", "isotope": "191Ir", "quadrupole_coupling_size_MHz": 106, "highest_NQR_line_MHz": 53.1}, "Ir3": {"Vzz_1e21_V_per_m2": -5.07, "asymmetry": 0.11, "Vzz_axis": "at right angles to c", "isotope": "191Ir", "quadrupole_coupling_size_MHz": 100, "highest_NQR_line_MHz": 50.1}}}, "structure": {"cell": {"a": 3.807, "c": 7.617}, "sites": [["Cr", "1a", 0, 0, 0], ["Fe", "1b", 0, 0, 0.5], ["Ir", "1c", 0.5, 0.5, 0], ["Ir", "1d", 0.5, 0.5, 0.5], ["Ir", "4i", 0, 0.5, 0.2479]], "relaxed_in": "r²SCAN", "starting_structure": "a calculated one from the Alexandria database"}, "ground_state": {"method": "r²SCAN", "program": "dft", "energy_above_hull_meV_per_atom": 23, "magnetic_order": "ferrimagnetic", "kind_of_order_is_decided_in_this_method": false}, "notes_on_the_results": {"notes": ["By Löwdin's projections in the DFT code, Ir1's d orbitals hold 7.89 electrons, and dxy + dx²−y² − (dxz + dyz)/2 − dz² is +0.05, with z along the axis of Vzz; Ir2's d orbitals hold 7.97 electrons, and dxy + dx²−y² − (dxz + dyz)/2 − dz² is +0.10, with z along the axis of Vzz; Ir3's d orbitals hold 7.92 electrons, and dxy + dx²−y² − (dxz + dyz)/2 − dz² is +0.07, with z along the axis of Vzz. These counts move charge from anions to cations, so they compare only between sites with like neighbours, and to about 0.03 electron. A positive imbalance makes Vzz more positive, but uneven p orbitals, which aren't counted, often outweigh it.", "The gradient at Ir1, Ir2 and Ir3 is less sure than the known error says.", "At Cr and Fe, a coarser mesh of k-points may change the gradient by up to a quarter, or by 0.04 × 10²¹ V/m² where it is small.", "The remaining notes are on the crystal's structure and ground state.", "The magnetic order is undecided, since the lowest states are too close to rank with confidence."]}, "run_times": {"this_property": ["r²SCAN single point with electric field gradients (8 atoms, 3,584 k-points, spin-polarised): 45 s on 16 vCPUs (Intel Xeon).", "r²SCAN single point with electric field gradients on a coarser k-mesh as a check (8 atoms, 1,690 k-points, spin-polarised): 9.5 min on 4 vCPUs (Intel Xeon).", "r²SCAN single point (8 atoms, 800 k-points, spin-polarised): 1.7 min on 4 vCPUs (AMD EPYC).", "Together these used 57 vCPU-minutes."]}}